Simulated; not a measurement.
{"formula": "Li3HF2", "space_group": "P3m1", "property": "band gap", "method": {"name": "HSE06, without phonons or spin–orbit coupling, but for the values that name the coupling", "program": "dft"}, "values": {"band_gap_eV": 6.06, "gap_type": "indirect", "valence_top_at": "H", "conduction_bottom_at": "A", "least_direct_gap_eV": 7.0, "least_direct_gap_at": "L", "band_gap_with_spin_orbit_eV": 6.06}, "structure": {"cell": {"a": 3.036, "c": 7.477}, "sites": [["Li", "1a", 0, 0, 0], ["Li", "1b", "1/3", "2/3", 0.3372], ["Li", "1c", "2/3", "1/3", 0.6674], ["H", "1a", 0, 0, 0.2524], ["F", "1b", "1/3", "2/3", 0.5849], ["F", "1c", "2/3", "1/3", 0.9156]], "relaxed_in": "r²SCAN", "starting_structure": "a calculated one from the Alexandria database"}, "ground_state": {"method": "r²SCAN", "program": "dft", "energy_above_hull_meV_per_atom": 53, "band_gap_eV": 5.28, "magnetic_order": "none"}, "notes_on_the_results": {"notes": ["Spin–orbit coupling doesn't change the gap in r²SCAN on this structure, and so is taken not to change HSE06's."], "on_the_method": {"known_error": "In our tests on 19 halides to which it gave over 6 eV, HSE06 was 2 eV narrower than the measured gap on average."}}, "run_times": {"this_property": ["HSE06 single point with band energies (6 atoms, 72 k-points, bands at 1 k-point): 7 s on 16 vCPUs (Intel Xeon).", "r²SCAN+SOC single point with band energies (6 atoms, 144 k-points, with a search for the band edges over many further k-points): 8 s on 16 vCPUs (Intel Xeon).", "Together these used 4.0 vCPU-minutes.", "Of these, the runs added for a study of the band edges with spin–orbit coupling (methods run: r²SCAN+SOC) used 2.1 vCPU-minutes.", "A calculation may also rest on runs that weren't added for it."]}}